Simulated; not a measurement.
{"formula": "PtAs2", "space_group": "Pa-3", "property": "sound speeds, the Debye temperature, and rough estimates of the thermal conductivity", "method": {"name": "Christoffel's equation for sound, starting from the crystal as relaxed in vdW-DF2", "program": "VASP 6.6.1", "run_in": "vdW-DF2", "by_quantity": ["Debye temperature, longitudinal speed of sound, transverse speed of sound: vdW-DF2, from the elastic constants"], "in_general": "The elastic constants, from strained cells in the ground state's own method, give the speeds and the Debye temperature. Cahill's model gives the conductivity of a glass, and Slack's formula a rough one for the crystal, with no scattering calculated and the anharmonicity guessed from Poisson's ratio. In our test on 51 measured crystals, with r²SCAN's elastic constants, Slack's was typically off by a factor of 2.6, either way. The ground state's own program gives the stresses. Our own scripts fit the elastic constants to them, and apply the published formulas."}, "values": {"longitudinal_sound_speed_of_a_polycrystal_in_km/s": 4.35, "shear_sound_speed_of_a_polycrystal_in_km/s": 2.57, "Debye_mean_of_the_sound_speeds_in_km/s": 2.83, "highest_sound_speed_in_any_direction_in_km/s": 4.72, "lowest_sound_speed_in_any_direction_in_km/s": 2.3, "acoustic_impedance_of_a_polycrystal_in_MRayl": 40.0, "Debye_temperature_from_the_elastic_constants_in_K": 306, "least_lattice_thermal_conductivity_at_300_K_by_Cahill's_model_in_W/(m_K)": 0.65, "lattice_thermal_conductivity_at_300_K_by_Slack's_formula_in_W/(m_K)": null}, "structure": {"cell": {"a": 6.294}, "sites": [["Pt", "4a", 0, 0, 0], ["As", "8c", 0.3847, 0.3847, 0.3847]], "relaxed_in": "vdW-DF2", "starting_structure": "a measured one from the Crystallography Open Database"}, "notes_on_the_results": {"notes": ["Sound, from the elastic constants by VASP's vdW-DF2: in a polycrystal 4.35 km/s lengthwise and 2.57 in shear, from a bulk modulus of 93.0 GPa, a shear modulus of 60.6 GPa and a density of 9.19 g/cm³. Its acoustic impedance is 40.0 MRayl.", "The three waves' speeds in km/s are 4.72, 2.30 and 2.30 along a. Over all directions they range from 2.30 to 4.72.", "Debye temperature: 306 K, from a mean speed of 2.83 km/s, which is over the single crystal's directions and weights the slowest waves most.", "Cahill's model gives 0.65 W/(m K) at 300 K for the conductivity that its lattice would have as a glass, which is roughly the least that it could have.", "In vdW-DF2 it is a metal, whose electrons carry and scatter heat, so Slack's estimate is left out."]}, "run_times": {"this_calculation": ["The learned potential PET-OMat, finite-difference Hessian to precondition DFT's relaxation, 2 runs (12 atoms): 11 to 12 s each on 4 vCPUs (AMD EPYC).", "VASP, vdW-DF2 relaxation in a fixed cell for the elastic constants, 2 runs (12 atoms, 9×9×9 k-mesh): 25 min (3 steps) and 27 min (4 steps) on 16 vCPUs (AMD EPYC).", "Together these used 14 vCPU-hours."]}}